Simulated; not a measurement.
{"formula": "CdMn3Br8", "space_group": "R-3m", "property": "phonon spectrum", "method": {"name": "harmonic phonons by finite displacements in r²SCAN+U+rVV10", "program": "The DFT code for the forces and phonopy 4.13 for the interpolation, with our own scripts for the force constants and sums", "known_error": "In our tests of r²SCAN on magnetic insulators, mostly with a U, the highest optical frequency at Γ, without any longitudinal shift, was typically 1% from the measured one and at worst 35% (17 crystals), and the entropy, which lacks the spins' part, up to 22% too low (4)."}, "notes": ["The force constants are from frozen waves at 4 distinct wavevectors, on a superlattice that is at least 15 Å across.", "The LO–TO splitting is from Born charges and ε∞ found by perturbation theory with PBEsol+U, on the crystal as relaxed in PBEsol+U, with a U of 3.9 eV on Mn, so the longitudinal modes and the highest frequency are less sure than the rest.", "The optical frequencies at Γ are without the shift of the longitudinal modes.", "The sums over the modes are given whether or not the crystal survives to each temperature, and leave out anharmonicity, thermal expansion and the spins' part.", "An instability between the calculated wavevectors could be missed, as could a weak one to a uniform strain.", "The Debye temperature is that of a Debye spectrum with the same mean frequency, and can lie far from the usual one, which rests on the sound waves.", "The dispersion's lines are in the reciprocal axes of the conventional cell, and run from Γ up to the wave that doubles the primitive cell. A point with * is interpolated, which is least sure for the lowest branches, and can make a real mode imaginary. At ζ = 0 the longitudinal modes have their shift for that direction.", "Wavevectors q are in the reciprocal axes of the conventional cell.", "The remaining notes are on the crystal's structure and ground state.", "In our tests on five chlorides and bromides, the gap in r²SCAN with a U was up to 1.5 eV too narrow.", "r²SCAN+U+rVV10 can choose the wrong magnetic order, or give one to a crystal that really has none."], "values": {"has_imaginary_modes": false, "highest_frequency_cm-1": 226, "optical_frequencies_at_gamma_cm-1": [49, 62, 62, 65, 65, 71, 83, 83, 83, 88, 88, 102, 102, 106, 108, 108, 108, 135, 135, 144, 144, 146, 146, 147, 149, 150, 154, 154, 155, 203, 205, 205, 214], "highest_longitudinal_frequency_at_gamma_cm-1": 222, "frequencies_at_zone_boundary_cm-1": {"q = (0, 0, 3/2)": [20, 20, 41, 53, 62, 62, 67, 67, 69, 85, 85, 88, 88, 88, 100, 100, 107, 114, 118, 118, 135, 135, 143, 143, 143, 144, 144, 146, 150, 152, 153, 153, 198, 198, 206, 226], "q = (1/2, 0, 1/2)": [33, 36, 44, 46, 50, 57, 73, 79, 82, 86, 89, 90, 92, 93, 104, 105, 108, 109, 116, 119, 136, 138, 141, 142, 142, 143, 147, 148, 159, 167, 171, 172, 180, 193, 202, 214], "q = (0, 1/2, 1)": [36, 42, 47, 50, 54, 62, 70, 77, 84, 84, 87, 90, 93, 97, 99, 100, 108, 112, 119, 122, 136, 140, 140, 141, 142, 142, 146, 148, 159, 169, 171, 181, 185, 186, 196, 197]}, "dispersion_cm-1": {"(ζ, 0, 0)": {"ζ = 0": [0, 0, 0, 49, 62, 62, 65, 65, 71, 83, 83, 83, 88, 88, 102, 103, 106, 108, 108, 108, 135, 142, 144, 146, 146, 147, 149, 149, 154, 154, 155, 195, 203, 205, 212, 214], "ζ = 3/4*": [28, 33, 46, 48, 59, 59, 62, 72, 75, 86, 89, 90, 91, 98, 99, 99, 104, 112, 114, 120, 135, 141, 141, 143, 144, 145, 147, 150, 153, 155, 157, 166, 192, 198, 206, 213], "ζ = 3/2": [36, 42, 47, 50, 54, 62, 70, 77, 84, 84, 87, 90, 93, 97, 99, 100, 108, 112, 119, 122, 136, 140, 140, 141, 142, 142, 146, 148, 159, 169, 171, 181, 185, 186, 196, 197]}, "(ζ, ζ, 0)": {"ζ = 0": [0, 0, 0, 49, 62, 62, 65, 65, 71, 83, 83, 83, 88, 88, 102, 103, 106, 108, 108, 108, 135, 142, 144, 146, 146, 147, 149, 149, 154, 154, 155, 195, 203, 205, 212, 214], "ζ = 1/3*": [35, 43, 43, 56, 58, 62, 62, 77, 78, 82, 93, 93, 97, 97, 99, 108, 110, 110, 111, 113, 138, 138, 141, 141, 142, 145, 146, 147, 165, 169, 173, 178, 179, 191, 194, 203], "ζ = 1/2": [36, 42, 47, 50, 54, 62, 70, 77, 84, 84, 87, 90, 93, 97, 99, 100, 108, 112, 119, 122, 136, 140, 140, 141, 142, 142, 146, 148, 159, 169, 171, 181, 185, 186, 196, 197]}, "(0, 0, ζ)": {"ζ = 0": [0, 0, 0, 49, 62, 62, 65, 65, 71, 83, 83, 83, 88, 88, 102, 102, 106, 108, 108, 108, 135, 135, 144, 144, 146, 146, 147, 149, 150, 154, 154, 155, 205, 205, 212, 222], "ζ = 3/4*": [14, 14, 28, 51, 63, 63, 65, 65, 70, 85, 85, 85, 87, 87, 101, 101, 106, 111, 114, 114, 135, 135, 143, 143, 145, 145, 147, 147, 149, 154, 154, 154, 202, 202, 209, 224], "ζ = 3/2": [20, 20, 41, 53, 62, 62, 67, 67, 69, 85, 85, 88, 88, 88, 100, 100, 107, 114, 118, 118, 135, 135, 143, 143, 143, 144, 144, 146, 150, 152, 153, 153, 198, 198, 206, 226]}}, "density_of_states": {"bin_width_cm-1": 20, "percent_of_modes": [1, 5, 9, 9, 18, 13, 6, 22, 6, 7, 4, 0]}, "mean_frequency_cm-1": 116, "mean_frequency_by_element_cm-1": {"Cd": 97, "Mn": 140, "Br": 110}, "debye_temperature_of_the_mean_frequency_K": 223, "widest_gap_cm-1": 7, "branch_groups": [{"branches": 20, "range_cm-1": [0, 128], "kinetic_energy_percent": {"Br": 75, "Mn": 15}}, {"branches": 16, "range_cm-1": [135, 226], "kinetic_energy_percent": {"Br": 56, "Mn": 37}}], "zero_point_energy_meV_per_atom": 21.6, "vibrational_free_energy_meV_per_atom": {"50 K": 20, "100 K": 14, "200 K": -13, "298 K": -52, "600 K": -214, "1000 K": -490}, "vibrational_entropy_J_per_K_mol_atoms": {"50 K": 6.9, "100 K": 17.8, "200 K": 32.9, "298 K": 42.4, "600 K": 59.6, "1000 K": 72.3}, "isochoric_heat_capacity_J_per_K_mol_atoms": {"50 K": 11.5, "100 K": 19.5, "200 K": 23.3, "298 K": 24.2, "600 K": 24.8, "1000 K": 24.9}, "isochoric_specific_heat_at_298_K_J_per_g_K": 0.317, "mean_on_site_force_constant_N_per_m": {"Cd": 81, "Mn": 74, "Br": 65}, "rms_displacement_along_one_axis_at_298_K_Å": {"Cd": 0.144, "Mn": 0.139, "Br": 0.133}, "rms_displacement_along_one_axis_at_0_K_Å": {"Cd": 0.047, "Mn": 0.054, "Br": 0.049}, "rms_displacement_by_axis_at_298_K_Å": {"Cd": {"c": 0.179, "perpendicular to c": 0.124}, "Mn": {"c": 0.165, "perpendicular to c": 0.124}, "Br": {"c": 0.137, "perpendicular to c": 0.13}}}, "structure": {"cell": {"a": 7.788, "c": 18.819}, "sites": [["Cd", "3a", 0, 0, 0], ["Mn", "9e", 0.5, 0, 0], ["Br", "6c", 0, 0, 0.253], ["Br", "18h", 0.1628, 0.8372, 0.5851]], "relaxed_in": "r²SCAN+U+rVV10 (U = 1.7 eV on Mn)", "starting_structure": "a calculated one from the Alexandria database"}, "ground_state": {"method": "r²SCAN+U+rVV10", "program": "dft", "energy_above_hull_meV_per_atom": 3, "magnetic_order": "antiferromagnetic"}, "notes_on_the_results": {"notes": ["The zone's boundary is listed only where a wave doubles the cell. The softest mode there has 68% of its kinetic energy on Br, 19% on Mn and 13% on Cd, and moves the atoms mostly perpendicular to c.", "The forces are those of its calculated antiferromagnetic order at 0 K."]}, "run_times": {"this_property": ["r²SCAN+U+rVV10 single point, 41 runs (spin-polarised): from 9 s (24 atoms, 32 k-points) to 92 s (48 atoms, 16 k-points) on 16 vCPUs, summing to 33 min.", "PBEsol+U single point (24 atoms, 25 k-points, spin-polarised): 25 s on 4 vCPUs (Intel Xeon).", "PBEsol+U relaxation, 2 runs (24 atoms, spin-polarised): 6 s (64 k-points, 2 steps) and 13 s (25 k-points, 7 steps) on 16 vCPUs.", "PBEsol+U single point with band energies, 2 runs (24 atoms, 64 k-points, spin-polarised): 11 s (bands at 3 k-points) and 22 s (bands at 26 k-points) on 16 vCPUs (Intel Xeon).", "PBEsol+U DFPT permittivity and Born charges with their ground state (24 atoms, 25 k-points, further k-points of its own for the field's response, spin-polarised): 1.8 min on 16 vCPUs (Intel Xeon).", "phonopy, phonon spectrum and thermal properties from given force constants (12 atoms): 3 s on 4 vCPUs (Intel Xeon).", "phonopy, phonon density of states from given force constants (12 atoms): 2 s on 4 vCPUs (Intel Xeon).", "phonopy, phonon dispersion from given force constants (12 atoms): 1 s on 4 vCPUs (Intel Xeon).", "Together these used 9.4 vCPU-hours."]}}